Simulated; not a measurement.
{"formula": "Zr2NiCu3Si4", "space_group": "P-4m2", "property": "optical response and colour of a metal", "method": {"name": "r²SCAN", "program": "dft", "known_error": "In our tests on 21 metals, its reflectance near 633 nm missed the measured one by 4 percentage points in the median, but by 19 to 28 in copper, TiN and AuAl₂, and in an earlier test by 38 in VN."}, "notes": ["The spectrum is that of independent particles, without local fields or spin–orbit coupling. The free electrons' damping isn't calculated, but taken as 0.1 eV. The transitions between bands are smeared by 0.1 eV, and their lifetimes, which would smooth peaks and dips, are left out.", "A reflectance is a flat surface's at normal incidence, and the colour is that of its mirror reflection in daylight. They and ε are means over polarisations. The film is free-standing and has that mean ε, and the sunlight is AM1.5G. The sphere is far smaller than the wavelength, and a value for a range is a mean over photon energy.", "r²SCAN puts the filled d bands of Cu too high, so any transitions from them begin too low, in a true metal by some tenths of an eV.", "The lowest plasmon is taken as the first energy at which ε₁ rises through zero with an ε₂ under 2, or under 5 if that zero is sharp. The strongest peak of energy loss can lie far higher. Over 8 eV ε₁ often grazes zero, so the plasmon can be many eV wide, and another zero could have counted. Its energy hasn't been tested against measurement."], "structure": {"cell": {"a": 3.744, "c": 10.022}, "sites": [["Zr", "2g", 0, 0.5, 0.2474], ["Ni", "1a", 0, 0, 0], ["Cu", "1b", 0.5, 0.5, 0], ["Cu", "1c", 0.5, 0.5, 0.5], ["Cu", "1d", 0, 0, 0.5], ["Si", "2g", 0, 0.5, 0.6405], ["Si", "2g", 0, 0.5, 0.87]], "relaxed_in": "r²SCAN", "starting_structure": "a guess, made by putting other elements into another crystal's structure, and relaxing or resizing it with learned potentials"}, "values": {"unscreened_plasma_energy_of_free_electrons_eV": 4.44, "polarisation_of_plasmon_and_onset": "none, as they are those of the mean ε", "lowest_plasmon_eV": 18.25, "interband_onset_eV": null, "reflectance_percent": {"450 nm": 50, "550 nm": 53, "633 nm": 54, "650 nm": 54}, "permittivity_at_633_nm": {"ε1": 2.7, "ε2": 23}, "interband_ε2": {"0.5 eV": 17, "0.75 eV": 18, "1 eV": 26, "1.25 eV": 31, "1.5 eV": 25, "2 eV": 22, "3 eV": 15, "5 eV": 10}, "colour_CIELAB": {"L*": 77, "a*": 1, "b*": 2, "C*": 2}, "sunlight_absorbed_by_an_opaque_piece_percent": 45, "daylight_through_a_10_nm_film_percent": 22, "width_of_hyperbolic_range_eV": 0.0, "absorption_of_a_small_sphere_in_water_um2_per_um3": {"400 to 700 nm": 13, "700 to 1350 nm": 4.8}, "mean_interband_ε2_from_800_to_2500_nm": 24}, "ground_state": {"method": "r²SCAN", "program": "dft", "energy_above_hull_meV_per_atom": 0, "magnetic_order": "none"}, "notes_on_the_results": {"notes": ["The mean ε₁ first rises through zero at 0.78 eV, but with an ε₂ of 23 that is too damped to count as a plasmon. The lowest zero that is sharp, or has little loss, is the plasmon at 18.25 eV.", "Up to 8 eV, the mean ε₂ of the transitions between bands has a local peak of 31 at 1.2 eV. It is already over 1 at 0.3 eV, the lowest energy that is looked at, so no onset is given. A clear window, in which it stays under 1 just above the plasmon, is looked for only where the plasmon lies under 5 eV.", "At 633 nm, depending on the polarisation, it reflects 55% across c and 52% along c, a contrast of 3 points.", "The absorption of a small sphere of it in water has no strong, clear peak between 0.5 and 5 eV, but rises to 47 μm² per μm³ by 5 eV. The sphere's plasmon needs ε₁ near −3.5 and a small ε₂.", "From 2.88 eV to 4.97 eV, ε₁ is negative for one polarisation and positive for another, and that is the widest of several such stretches. But to count as hyperbolic it has to be larger in size than ε₂ in both, and no such range is 0.05 eV wide. Within that stretch it comes nearest at 3.48 eV, where ε is −1.0 + 13i across c and 3.2 + 10i along c."]}, "run_times": {"this_property": ["r²SCAN single point with independent-particle optics (10 atoms, 384 k-points, 192-point k-mesh for the optics, 117 bands, k·p interpolation between the k-points): 66 s on 4 vCPUs (AMD EPYC)."]}}